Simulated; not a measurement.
{"material": "amorphous Si₇₉Zr₁₆Al₅ oxynitride with 46% N", "family": "silicate glasses and oxynitrides", "design": {"base": "Si", "second": "Al", "second_percent": 5, "third": "Zr", "third_percent": 16, "fourth": null, "fourth_percent": 0, "nitrogen": 46}, "nominal_atomic_percent": {"Al": 1.92, "N": 28.35, "O": 33.28, "Si": 30.32, "Zr": 6.14}, "method": "The learned potential PET-MAD-S 1.6 cooled 6 melts of about 99 atoms (starting temperature 3900 to 4200 K) at 85 to 92 K/ps, with its pressure corrected to DFT's, to 45% of their starting temperature, and then to 300 K in a few ps. r²SCAN+rVV10 then relaxed each glass's atoms and volume at 0 K. Springs kept the hot anions from pairing. So fast a quench leaves more disorder than a real glass has, and the composition may really crystallise or unmix. VASP then calculated the cells in r²SCAN+rVV10 at one k-point, without spin. A learned potential proposes how the ions follow a strain or a field, and directions in which it slides are pinned. That can leave one cell's modulus a fifth too high. The moduli are Voigt's averages, an upper bound. Neighbours are counted within 1.32 times the cation's usual distance to its three nearest anions, and their means are over the cations. The mean bond length averages each kind of bond's median. The formation energy is from the elements' crystals and molecules, with no correction. The electrons' responses are plain r²SCAN's. The spectrum is of independent electrons on a finer mesh, with the empty bands raised by HSE06's shift. Tauc's line is fitted where α is 30,000 to 200,000 per cm, and no gap is given where it ends well below the cells' lowest transitions. The index is at 633 nm, from ε∞ in a finite field, with that spectrum's dispersion.", "check_against_measurements": {"summary": "Against measurements on dense films and bulk glasses of oxides and oxynitrides, this method's mean error, and its root-mean-square error in a change, were: density 1% low and 5% (45 cases); Young's modulus 18% low and 21% (29 cases); index 1% high and 3% (34 cases); dielectric constant κ 3% low and 37% (76 cases); Tauc gap 13% low and 23% (31 cases, and 1 with no value). Over amorphous materials of all sorts, they were 1% high and 2% for 50 bond lengths, and 1% high and 13% for 53 coordination numbers. No formation energy or thermal conductivity was compared.", "properties": {"density": {"bar": "met", "least_change_taken_as_resolved": "12%"}, "Young's modulus": {"bar": "missed, with an error in a change of 21% (23% among films), against a bar of 11% and 64% for predicting no change", "least_change_taken_as_resolved": "26%"}, "refractive index": {"bar": "missed, with an error in a change of 4.1% among films, against a bar of 3.5% and 19% for predicting no change", "least_change_taken_as_resolved": "7%"}, "dielectric constant κ": {"bar": "missed, with an error in a change of 37% (45% among films), against a bar of 15% and 90% for predicting no change", "least_change_taken_as_resolved": "45%"}, "Tauc gap": {"bar": "missed, with an error in a change of 23%, against a bar of 9% and 39% for predicting no change", "least_change_taken_as_resolved": "26%"}, "mean bond length": {"bar": "missed, with an error in a change of 2.7% among films, against a bar of 2% and 22% for predicting no change", "least_change_taken_as_resolved": "4%"}, "mean coordination number": {"bar": "missed, with an error in a change of 13% (15% among films), against a bar of 10% and 69% for predicting no change", "least_change_taken_as_resolved": "17%"}}}, "density_g_per_cm3": {"mean": 3.22, "standard_error": 0.038, "cells": 6}, "youngs_modulus_gpa": {"mean": 156.142, "standard_error": 5.022, "cells": 5}, "refractive_index": {"mean": 1.87, "standard_error": 0.004, "cells": 4}, "static_dielectric_constant": {"mean": 8.114, "standard_error": 0.075, "cells": 4}, "tauc_gap_ev": {"mean": 3.789, "standard_error": 0.095, "cells": 4}, "mean_coordination": {"mean": 4.289, "standard_error": 0.042, "cells": 6}, "mean_bond_length_angstrom": {"mean": 1.793, "standard_error": 0.008, "cells": 6}, "formation_energy_ev_per_atom": {"mean": -2.116, "standard_error": 0.009, "cells": 6}, "neighbours": {"Al": {"N": {"number": 1.917, "median_distance_angstrom": 1.856}, "O": {"number": 2.5, "median_distance_angstrom": 1.809}}, "N": {"Al": {"number": 0.137, "median_distance_angstrom": 1.856}, "Si": {"number": 2.393, "median_distance_angstrom": 1.726}, "Zr": {"number": 0.583, "median_distance_angstrom": 2.163}}, "O": {"Al": {"number": 0.152, "median_distance_angstrom": 1.809}, "Si": {"number": 1.611, "median_distance_angstrom": 1.637}, "Zr": {"number": 0.535, "median_distance_angstrom": 2.154}}, "Si": {"N": {"number": 2.233, "median_distance_angstrom": 1.726}, "O": {"number": 1.772, "median_distance_angstrom": 1.637}}, "Zr": {"N": {"number": 2.722, "median_distance_angstrom": 2.163}, "O": {"number": 2.944, "median_distance_angstrom": 2.154}}}, "spectrum": {"note": "Near and below the gap it includes the defect states that so fast a quench leaves.", "photon_energy_ev": [2.8, 3.3, 3.8, 4.3, 4.8, 5.3, 5.8, 6.3, 6.8], "epsilon_2": [0.0, 0.0, 0.021, 0.073, 0.305, 0.73, 1.105, 1.23, 1.558]}, "notes_on_the_results": {"remarks": ["Cell 3 gave no elastic constants. They came out unstable, which this method's noise can cause.", "HSE06's highest filled and lowest empty levels at Γ, which may be a defect's, lie 3.51, 3.74, 4.15, 3.93 eV apart in the cells. It puts the six levels on each side of the gap 1.00 eV further apart, on average, than r²SCAN does.", "Tauc's line is fitted to the cells' mean r²SCAN spectrum of independent electrons, raised by that much, where α is 30,000 to 200,000 cm⁻¹. α first reaches 10,000 cm⁻¹ at 4.35 eV and 100,000 cm⁻¹ at 5.40 eV.", "The cells' own indices are 1.881, 1.871, 1.861, 1.866, and those cells' mean density is 3.176 g/cm³."]}, "run_times": ["melt and quench on the learned potential PET-MAD-S 1.6, 6 runs (99 atoms): 2,876 to 6,557 s each on 4 vCPUs (AMD EPYC, Intel Xeon).", "r²SCAN+rVV10 relaxation in VASP, 6 runs (99 atoms): 186 to 415 s each on 16 vCPUs (AMD EPYC, Intel Xeon).", "r²SCAN response to a field in VASP, 4 runs (99 atoms): 745 to 1,683 s each on 16 vCPUs (AMD EPYC, Intel Xeon).", "r²SCAN+rVV10 force constants in VASP, 4 runs (99 atoms): 307 to 394 s each on 16 vCPUs (Intel Xeon).", "r²SCAN+rVV10 elastic constants in VASP, 5 runs (99 atoms): 519 to 635 s each on 16 vCPUs (AMD EPYC, Intel Xeon).", "HSE06 levels in VASP, 4 runs (99 atoms): 101 to 178 s each on 16 vCPUs (AMD EPYC, Intel Xeon).", "r²SCAN optical spectrum in VASP, 4 runs (99 atoms): 410 to 584 s each on 16 vCPUs (AMD EPYC, Intel Xeon).", "r²SCAN+rVV10 elastic constants in VASP, with no result: 1,055 s on 16 vCPUs (AMD EPYC)."]}